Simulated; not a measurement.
{"material": "amorphous SiO₂/largely crystalline HfO₂ with an oxide layer of 75% Sn and 25% Ga", "family": "dipole layers between amorphous silica and largely crystalline hafnia", "design": {"dopant": "Sn", "codopant": "Ga", "share": 25}, "added_cations_1e14_per_cm2": {"Ga": 1.81, "Sn": 5.44}, "method": "Learned potentials made this structure. NEP89 quenched the two films, and PET-MAD relaxed them, and then, with every mass set to 25 u, melted the middle of the stack at 5000 K, held it at 3200 K for 4.5 ps, cooled it to 1400 K in 9 ps and then to 100 K, and relaxed it. r²SCAN at 500 eV (PAW, Γ point, dipole correction) then relaxed it for up to 12 steps, towards 0.12 eV/Å. Atoms tagged 0 stayed where the potentials put them, and those tagged 2 moved as one body. The undoped stacks' and crystalline oxides' values were calculated beforehand in the DFT code, with the same PAW files. A threshold shift is the vacuum step of a blank, which is the same stack with a layer of HfO₂, less this stack's.", "check_against_measurements": "This method missed its check: for six elements, differences between mean shifts were 0.32 V off, where 0.25 was allowed and predicting no change gives 0.44. That supports a large change's direction, and not its size. The other quantities are unchecked. No measured shift was compared for Ga. No measured shift was compared for Sn.", "limits": "There is no silicon channel, gate metal or fixed charge, and the layer was put at the interface by hand. The potentials have no explicit long-range electrostatics. PET-MAD's energies favour large dipoles more than r²SCAN's do, so it probably exaggerates differences between layers. The slab's free faces can set its gap. The melt's height is fixed by an assumed volume for each oxide, which the added thickness mostly repeats.", "note": "This is one small glass. Its step scatters from glass to glass by 0.6 to 1.2 V, depending on the layer, so only the mean of many is a prediction. A state's shares are as the DFT code divides it among the atoms, and another division would give other shares.", "zero_of_the_shifts": "The blank only adds HfO₂ to HfO₂, which should shift nothing, yet its vacuum step lies 0.26 ± 0.05 V from that of the stack with no layer, for an unknown cause. So the zero of these shifts is unsure by about that much, and those from the blank were mostly more negative than the measured ones.", "threshold_shift_of_all_cells_V": {"mean": 0.114, "standard_error": 0.069, "cells": 120, "mean_from_the_stack_with_no_layer": 0.375}, "left_out_of_the_mean_because": "the gap was under 0.2 eV", "r2SCAN": {"vacuum_step_hafnia_less_silica_eV": -4.086, "slab_gap_eV": 0.045, "highest_filled_state_shares": {"O": 0.94, "Si": 0.06, "Hf": 0.0, "Sn": 0.0, "Ga": 0.0}, "lowest_empty_state_shares": {"O": 0.53, "Si": 0.01, "Hf": 0.11, "Sn": 0.32, "Ga": 0.03}, "threshold_shift_V": 3.088, "largest_force_left_eV_per_angstrom": 0.052, "dopants": {"Ga": {"effective_coordination_number": 4.08, "oxygen_bond_angstrom": 1.895, "share_of_its_oxygens_on_Si": 0.22, "share_of_its_oxygens_on_Hf": 0.78}, "Sn": {"effective_coordination_number": 4.59, "oxygen_bond_angstrom": 2.003, "share_of_its_oxygens_on_Si": 0.38, "share_of_its_oxygens_on_Hf": 0.5}}, "Si_O_Si_bridges": 42, "oxygens_on_one_Si": 12, "O_O_bonds": 0}, "structure_from_the_learned_potentials": {"cell_angstrom": [10.5, 10.5, 29.0], "elements": "O O Si Si Si Si O Si O O O Si O O O O O O O O Si Si Si Si O O O O O O O Si O O O O O O Si O Si O O O Si Si Si Si O O Si Si Si O O O Si O O O O O O Si Si Si O O O O O O Hf O O O Hf O Hf O O Hf Hf O Hf O O O O Hf O Hf Hf O O O O O O O O O O O O O O O O Hf O O Hf Hf O Hf O O O O Hf Hf Hf O Hf Hf Hf Hf O O O O O O Hf O O O O Hf Hf O O Hf O Sn O Sn O O Ga O O O Sn O Sn Sn O O Sn O Ga O O O O", "tags": "01000011111001110101001001000010001001101101101111101111101100010011000011211122222122212221112211222121211111121222211212121221121122211211212111111111111111111111111", "positions_angstrom": [[1.488, 1.186, 6.891], [3.592, 1.442, 9.901], [5.208, 3.607, 6.235], [2.001, 6.512, 8.456], [0.108, 1.765, 7.586], [2.524, 10.424, 6.665], [7.886, 2.065, 8.714], [7.126, 2.76, 15.108], [4.251, 3.274, 11.677], [4.891, 10.373, 12.513], [6.218, 2.228, 13.901], [10.142, 4.735, 7.885], [2.964, 9.984, 8.184], [9.656, 9.975, 10.456], [4.517, 9.443, 10.126], [8.124, 1.44, 15.59], [0.076, 7.246, 5.092], [8.427, 7.872, 12.619], [6.92, 10.474, 6.104], [5.78, 8.048, 12.181], [5.449, 0.636, 6.438], [6.545, 5.991, 6.377], [4.604, 4.912, 11.699], [3.738, 6.014, 6.1], [5.057, 3.62, 7.852], [6.727, 3.978, 9.943], [7.717, 6.801, 5.621], [5.443, 2.107, 5.758], [2.614, 6.814, 5.267], [1.752, 9.341, 5.733], [2.298, 7.198, 9.863], [5.653, 4.68, 8.915], [9.348, 0.839, 7.076], [1.266, 7.563, 7.46], [7.273, 9.6, 10.953], [9.539, 5.99, 7.065], [3.376, 6.123, 7.685], [3.19, 8.176, 12.127], [9.358, 7.037, 11.544], [9.103, 8.836, 6.206], [4.576, 9.048, 11.698], [0.295, 1.728, 9.176], [10.342, 3.314, 7.105], [8.155, 3.828, 14.462], [8.185, 3.315, 9.621], [9.23, 7.217, 6.021], [2.981, 2.343, 11.115], [7.171, 8.908, 12.434], [4.638, 5.278, 10.084], [9.049, 4.556, 9.018], [0.175, 2.398, 10.645], [4.172, 0.146, 9.063], [1.83, 8.014, 11.15], [8.829, 7.58, 10.091], [0.477, 7.288, 11.706], [1.54, 9.586, 10.985], [0.207, 10.246, 11.656], [7.96, 9.428, 8.301], [1.635, 3.186, 10.757], [0.31, 1.321, 11.83], [6.523, 4.466, 5.809], [3.907, 4.44, 5.672], [3.986, 0.092, 5.918], [8.394, 9.174, 9.847], [1.427, 7.761, 5.843], [8.323, 10.082, 6.874], [5.972, 5.076, 12.508], [3.389, 5.621, 12.522], [5.176, 6.732, 5.91], [1.083, 5.178, 8.496], [6.45, 5.825, 8.027], [5.37, 0.556, 8.057], [5.775, 4.334, 18.001], [3.863, 5.155, 18.235], [7.508, 4.152, 22.086], [7.584, 4.772, 18.768], [5.947, 9.389, 18.577], [1.585, 7.728, 14.637], [7.508, 7.933, 23.465], [0.513, 6.687, 21.884], [4.008, 4.158, 22.096], [5.758, 5.269, 22.369], [4.006, 7.936, 23.471], [9.34, 5.907, 20.181], [5.758, 0.025, 22.378], [0.508, 4.157, 22.095], [9.258, 1.388, 23.858], [7.268, 6.686, 14.938], [2.257, 1.392, 23.865], [4.008, 2.688, 23.489], [5.758, 1.39, 23.856], [0.753, 6.868, 19.812], [7.29, 6.598, 19.713], [8.96, 2.576, 19.827], [2.258, 9.085, 23.902], [2.258, 3.837, 23.908], [7.504, 0.355, 18.429], [2.201, 0.443, 20.019], [9.254, 3.833, 23.907], [0.511, 9.411, 22.086], [4.0, 1.439, 21.902], [5.741, 7.991, 20.032], [2.256, 6.642, 23.849], [3.248, 2.512, 18.222], [7.506, 1.435, 21.9], [9.241, 3.649, 16.984], [9.378, 9.478, 16.143], [5.629, 5.424, 20.254], [6.486, 9.121, 16.583], [2.562, 1.353, 16.513], [2.004, 9.859, 16.658], [3.996, 6.687, 21.885], [9.247, 9.683, 18.298], [0.51, 7.935, 23.47], [5.76, 9.08, 23.897], [2.258, 0.03, 22.383], [7.508, 9.407, 22.079], [2.456, 8.006, 20.076], [4.175, 0.146, 18.239], [4.006, 9.412, 22.086], [2.517, 9.324, 18.538], [0.508, 2.688, 23.49], [4.181, 1.51, 19.73], [9.259, 6.638, 23.837], [9.499, 4.266, 18.795], [9.258, 5.268, 22.369], [2.258, 5.275, 22.374], [4.087, 6.721, 19.683], [5.818, 2.701, 19.37], [5.761, 3.834, 23.908], [7.263, 9.858, 13.718], [0.829, 3.321, 19.359], [5.756, 6.64, 23.836], [0.51, 1.44, 21.903], [7.508, 2.686, 23.486], [10.469, 0.95, 17.886], [9.455, 10.487, 20.231], [9.257, 9.078, 23.895], [0.603, 5.633, 18.182], [0.633, 9.39, 15.011], [9.259, 0.024, 22.378], [4.073, 8.14, 18.108], [7.506, 6.681, 21.882], [0.291, 1.478, 19.837], [1.453, 3.126, 16.514], [5.632, 7.244, 15.926], [6.086, 6.417, 17.77], [10.054, 2.118, 16.182], [2.755, 1.523, 12.5], [7.976, 8.252, 18.797], [7.685, 9.995, 15.431], [2.276, 5.512, 20.227], [5.755, 0.258, 20.261], [6.289, 3.347, 16.384], [3.324, 6.917, 14.06], [4.518, 8.366, 14.708], [4.496, 1.535, 13.392], [2.115, 4.249, 18.113], [9.198, 2.998, 10.899], [9.012, 5.545, 12.062], [7.616, 5.458, 13.46], [0.46, 8.575, 18.649], [7.341, 1.609, 19.865], [0.014, 9.692, 13.175], [0.847, 1.022, 15.189], [3.908, 1.442, 15.253], [4.238, 5.825, 15.492]]}, "structure_after_r2SCAN": {"cell_angstrom": [10.5, 10.5, 29.0], "elements": "O O Si Si Si Si O Si O O O Si O O O O O O O O Si Si Si Si O O O O O O O Si O O O O O O Si O Si O O O Si Si Si Si O O Si Si Si O O O Si O O O O O O Si Si Si O O O O O O Hf O O O Hf O Hf O O Hf Hf O Hf O O O O Hf O Hf Hf O O O O O O O O O O O O O O O O Hf O O Hf Hf O Hf O O O O Hf Hf Hf O Hf Hf Hf Hf O O O O O O Hf O O O O Hf Hf O O Hf O Sn O Sn O O Ga O O O Sn O Sn Sn O O Sn O Ga O O O O", "tags": "01000011111001110101001001000010001001101101101111101111101100010011000011211122222122212221112211222121211111121222211212121221121122211211212111111111111111111111111", "positions_angstrom": [[1.488, 1.186, 6.891], [3.57, 1.437, 9.886], [5.208, 3.607, 6.235], [2.001, 6.512, 8.456], [0.108, 1.765, 7.586], [2.524, 10.424, 6.665], [7.869, 2.022, 8.754], [7.258, 2.597, 14.853], [4.265, 3.21, 11.65], [4.874, 10.25, 12.578], [6.342, 2.127, 13.633], [10.142, 4.735, 7.885], [2.964, 9.984, 8.184], [9.63, 9.964, 10.41], [4.494, 9.446, 10.135], [8.222, 1.26, 15.342], [0.076, 7.246, 5.092], [8.353, 7.633, 12.491], [6.92, 10.474, 6.104], [5.712, 7.932, 12.103], [5.449, 0.636, 6.438], [6.545, 5.991, 6.377], [4.608, 4.85, 11.637], [3.738, 6.014, 6.1], [5.057, 3.62, 7.852], [6.738, 4.043, 9.967], [7.717, 6.801, 5.621], [5.443, 2.107, 5.758], [2.614, 6.814, 5.267], [1.752, 9.341, 5.733], [2.35, 7.188, 9.852], [5.653, 4.68, 8.915], [9.348, 0.839, 7.076], [1.266, 7.563, 7.46], [7.256, 9.436, 10.868], [9.539, 5.99, 7.065], [3.376, 6.123, 7.685], [3.141, 8.149, 12.128], [9.403, 6.923, 11.409], [9.103, 8.836, 6.206], [4.535, 8.993, 11.678], [0.318, 1.721, 9.184], [10.342, 3.314, 7.105], [8.288, 3.678, 14.243], [8.155, 3.28, 9.602], [9.23, 7.217, 6.021], [2.938, 2.32, 11.087], [7.139, 8.722, 12.308], [4.6, 5.254, 10.057], [9.07, 4.525, 9.036], [0.138, 2.387, 10.642], [4.172, 0.146, 9.063], [1.824, 8.0, 11.102], [8.915, 7.532, 9.982], [0.49, 7.245, 11.648], [1.536, 9.568, 10.904], [0.2, 10.218, 11.57], [7.96, 9.428, 8.301], [1.6, 3.182, 10.798], [0.292, 1.28, 11.82], [6.523, 4.466, 5.809], [3.907, 4.44, 5.672], [3.986, 0.092, 5.918], [8.419, 9.113, 9.787], [1.427, 7.761, 5.843], [8.323, 10.082, 6.874], [5.932, 5.051, 12.523], [3.348, 5.523, 12.414], [5.176, 6.732, 5.91], [1.083, 5.178, 8.496], [6.45, 5.825, 8.027], [5.37, 0.556, 8.057], [5.795, 4.085, 17.735], [3.891, 4.955, 17.939], [7.531, 3.867, 21.781], [7.625, 4.521, 18.443], [5.966, 9.119, 18.315], [1.563, 7.476, 14.534], [7.532, 7.648, 23.16], [0.537, 6.402, 21.579], [4.032, 3.873, 21.791], [5.782, 4.984, 22.064], [4.03, 7.651, 23.166], [9.372, 5.643, 19.889], [5.782, -0.26, 22.073], [0.532, 3.872, 21.79], [9.281, 1.102, 23.553], [7.375, 6.441, 14.817], [2.281, 1.107, 23.56], [4.031, 2.403, 23.184], [5.782, 1.104, 23.55], [0.767, 6.612, 19.508], [7.326, 6.337, 19.406], [9.001, 2.342, 19.55], [2.282, 8.799, 23.597], [2.282, 3.552, 23.603], [7.534, 0.125, 18.156], [2.231, 0.185, 19.743], [9.278, 3.548, 23.602], [0.534, 9.126, 21.78], [4.024, 1.154, 21.597], [5.782, 7.72, 19.791], [2.28, 6.357, 23.544], [3.349, 2.343, 17.998], [7.53, 1.15, 21.595], [9.371, 3.41, 16.685], [9.402, 9.254, 15.924], [5.663, 5.138, 19.964], [6.554, 8.899, 16.373], [2.719, 1.11, 16.301], [2.077, 9.612, 16.429], [4.02, 6.402, 21.58], [9.263, 9.439, 18.015], [0.534, 7.649, 23.165], [5.784, 8.795, 23.592], [2.282, -0.255, 22.078], [7.532, 9.122, 21.774], [2.48, 7.713, 19.782], [4.176, -0.051, 17.94], [4.03, 9.126, 21.78], [2.54, 9.088, 18.282], [0.532, 2.402, 23.185], [4.227, 1.272, 19.451], [9.283, 6.352, 23.532], [9.534, 4.016, 18.482], [9.282, 4.983, 22.064], [2.281, 4.989, 22.069], [4.137, 6.474, 19.386], [5.882, 2.442, 19.101], [5.785, 3.549, 23.603], [7.295, 9.698, 13.559], [0.865, 3.073, 19.074], [5.78, 6.355, 23.531], [0.533, 1.154, 21.598], [7.532, 2.4, 23.181], [10.491, 0.709, 17.606], [9.476, 10.247, 19.951], [9.28, 8.793, 23.59], [0.638, 5.395, 17.886], [0.663, 9.17, 14.829], [9.283, -0.261, 22.073], [4.136, 7.945, 17.877], [7.53, 6.396, 21.576], [0.318, 1.236, 19.529], [1.578, 2.877, 16.273], [5.702, 6.999, 15.688], [6.096, 6.198, 17.57], [10.196, 1.905, 15.85], [2.763, 1.479, 12.473], [8.004, 8.012, 18.554], [7.717, 9.844, 15.243], [2.3, 5.223, 19.924], [5.761, -0.02, 19.972], [6.401, 3.144, 16.142], [3.32, 6.756, 13.945], [4.507, 8.18, 14.646], [4.57, 1.533, 13.205], [2.16, 4.03, 17.851], [9.167, 2.965, 10.913], [9.136, 5.409, 11.911], [7.708, 5.305, 13.252], [0.47, 8.332, 18.4], [7.399, 1.365, 19.563], [-0.006, 9.551, 13.049], [1.03, 0.773, 14.966], [4.098, 1.345, 15.109], [4.29, 5.595, 15.293]]}, "run_times": ["melt and quench of 2 cells with the learned potential PET-MAD, 64 runs (167 atoms): 2,105 to 6,058 s each on 4 vCPUs (AMD EPYC, Intel Xeon).", "r²SCAN relaxation, 128 runs (167 atoms): 113 to 1,350 s each on 16 vCPUs (AMD EPYC, Intel Xeon).", "HSE06 single point, 4 runs (167 atoms): 551 to 1,048 s each on 16 vCPUs (Intel Xeon)."]}